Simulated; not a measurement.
{"formula": "YSc6Hf2", "space_group": "P-6m2", "property": "magnetic ground state among collinear orders", "method": {"name": "r²SCAN", "program": "dft", "known_error": "On metals with no moment on V to Ni or in an f shell in our tests, it told rightly whether a magnet has a net moment or is an antiferromagnet in 4 of 7, gave moments to 7 of 18 that have no magnetic order, and made weak magnets' moments several times too large. Its competing phases and elements may have used any of our builds. Put on one zero, their energies agreed within 0.13 meV per atom in nine of ten, but about one magnetic run in fifty ended in another state."}, "notes": ["The moments are spins alone, and a site's is that within a sphere whose radius is about 0.4 of its atom's shortest bond.", "A label such as Sc1 counts that element's sites, in the structure's order.", "The values with spin–orbit coupling rest on a further run, with no atom moved and the spins started along c. All the others leave it out.", "The polarisation is averaged over about 0.1 eV.", "r²SCAN can give a metal moments that are too large, or that the real one lacks, and can choose the wrong order."], "caution": "Some of these results are doubtful; see the notes after them.", "structure": {"cell": {"a": 3.3, "c": 24.05}, "sites": [["Y", "1a", 0, 0, 0], ["Sc", "2g", 0, 0, 0.2298], ["Sc", "2g", 0, 0, 0.436], ["Sc", "2h", "1/3", "2/3", 0.119], ["Hf", "2h", "1/3", "2/3", 0.3336]], "relaxed_in": "r²SCAN", "starting_structure": "a calculated one from the Alexandria database"}, "values": {"magnetic_order": "ferrimagnetic", "kind_of_order_is_decided_in_this_method": false, "net_moment_μB_per_formula_unit": 0.7, "magnetisation_T": 0.036, "site_moments_μB": {"Y": -0.31, "Sc1": [0.2, 0.07], "Sc2": 0.27, "Sc3": [0.39, -0.46]}, "spin_polarisation_at_fermi_level_percent": 4, "with_spin_orbit": {"sizes_of_spin_moments_μB": {"Y": 0.31, "Sc": {"from": 0.07, "to": 0.46}}, "net_spin_moment_μB_per_formula_unit": 0.66}, "without_it_on_the_same_k_points": {"sizes_of_spin_moments_μB": {"Y": 0.31, "Sc": {"from": 0.07, "to": 0.46}}, "net_spin_moment_μB_per_formula_unit": 0.7}, "list_of_orders": [{"order": "Sc opposed to Y (spins opposed in none of the Sc2–Sc2 pairs at 3.07 Å, all of the Sc3–Y pairs at 3.46 Å and all of the Sc1–Y pairs at 5.56 Å)", "energy_meV_per_magnetic_atom": -1.5}, {"order": "spins opposed in all of the Sc2–Sc2 pairs at 3.07 Å, all of the Sc3–Y pairs at 3.46 Å and all of the Sc1–Y pairs at 5.56 Å", "energy_meV_per_magnetic_atom": -1.4}, {"order": "the ground state's order (spins opposed in none of the Sc2–Sc2 pairs at 3.07 Å, half of the Sc3–Y pairs at 3.46 Å and all of the Sc1–Y pairs at 5.56 Å)", "energy_meV_per_magnetic_atom": -1.3}, {"order": "parallel spins", "energy_meV_per_magnetic_atom": 0}]}, "ground_state": {"method": "r²SCAN", "program": "dft", "energy_above_hull_meV_per_atom": 66}, "notes_on_the_results": {"notes": ["By their coarse meshes of k-points, the list's energies can be several meV off.", "The magnetic order is undecided, since the lowest states are too close to rank with confidence. One of them has a net moment of 2.3 μB per formula unit, and the values are for another. Spins are parallel out to 3.30 Å, and opposed in half of the Sc3–Y pairs at 3.44 Å and in none of the Sc2–Sc2 pairs at 4.51 Å. That leaves out the Sc atoms with smaller moments.", "This is the lowest state found from 49 collinear starts. The list's distances and energies, per magnetic atom, are from rougher runs with fewer k-points, on the structure relaxed from parallel spins. With the two compared states relaxed and with the full k-points, this state lies 2.1 meV per magnetic atom below parallel spins. The order that is lowest in the list has no final run to set against this one, so the pattern of the opposed spins is in doubt. The list leaves out further states, from −1.2 up. The atoms that count as magnetic here are all of the Y and 2/3 of the Sc."]}}